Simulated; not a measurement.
{"formula": "C8H12Ag2FeN4O2S2", "space_group": "P2_1/c", "property": "relaxed structure and formation energy", "method": {"name": "r²SCAN+rVV10", "program": "dft", "known_error": "On molecular and organic crystals with hydrogen in our tests, none with a Hubbard U, it put 14 formation energies 0.1 eV per atom below their measured enthalpies, and made volumes 5% too small, on average. Its competing phases and elements may have used any of our builds. Put on one zero, their energies agreed within 0.13 meV per atom in nine of ten, but about one magnetic run in fifty ended in another state."}, "notes": ["The hull is built from a list of measured and predicted phases of these elements, in the same method. Most of those were relaxed by a learned potential and then loosely by DFT, which in a few left the potential's cell as it was.", "In our tests the cohesive energies of 22 transition metals missed by 0.4 eV per atom on average, and a compound carries its elements' errors in proportion.", "The formation energy leaves out zero-point energy, which matters with so much hydrogen.", "An organic compound can lie far above the hull and still keep, since its bonds change only over high barriers.", "The groups are judged by their atoms' distances, and leave out bonds to metals.", "A label such as C1 counts that element's sites, in the structure's order.", "Our list of phases has no other structure of this formula, so none was compared.", "r²SCAN+rVV10 puts Cu's and Ag's filled d levels too high, so such a compound's gap is typically 0.6 to 1.1 eV too narrow, and can close."], "caution": "Some of these results are doubtful; see the notes after them.", "values": {"formation_energy_eV_per_atom": -0.059, "energy_above_hull_meV_per_atom": 355, "cohesive_energy_eV_per_atom": 4.32, "band_gap_eV": 1.79, "gap_is_direct": false, "least_direct_gap_eV": 1.82, "density_g_per_cm3": 2.47, "volume_Å3_per_atom": 11.54, "magnetic_order": "none", "list_of_orders": [{"order": "spins opposed in none of the Fe–Fe pairs at 7.22 Å, all at 7.79 Å and none at 7.98 Å (3.3 μB on Fe)", "energy_meV_per_magnetic_atom": -1.3}, {"order": "spins opposed in all of the Fe–Fe pairs at 7.22 Å, half at 7.79 Å and none at 7.98 Å (3.3 μB on Fe)", "energy_meV_per_magnetic_atom": -0.8}, {"order": "spins opposed in none of the Fe–Fe pairs at 7.22 Å, none at 7.79 Å and all at 7.98 Å (3.3 μB on Fe)", "energy_meV_per_magnetic_atom": -0.3}, {"order": "spins opposed in all of the Fe–Fe pairs at 7.22 Å, half at 7.79 Å and all at 7.98 Å (3.3 μB on Fe)", "energy_meV_per_magnetic_atom": -0.1}, {"order": "parallel spins (3.3 μB on Fe)", "energy_meV_per_magnetic_atom": 0}], "covalent_groups_of_non_metals_per_formula_unit": {"C2H6OS": 2, "CN": 4}, "dimensions_of_bonding": 2, "is_polar": false, "nearest_neighbours_Å": {"C–H": 1.09, "C–N": 1.16, "O–S": 1.54, "Fe–N": 1.89, "Ag–C": 2.03}, "neighbours": {"Ag": "2 C at 2.03 Å (171° apart)", "Fe": "4 N at 1.89 Å and 2 O at 2.00 Å [FeN₄O₂ octahedron]", "C1 and C3": "3 H at 1.09 Å and 1 S at 1.78 to 1.79 Å", "C2 and C4": "1 N at 1.16 Å and 1 Ag at 2.03 Å (N–C–Ag 170 to 174°)", "O": "1 S at 1.54 Å and 1 Fe at 2.00 Å (S–O–Fe 124°)", "N1 and N2": "1 C at 1.16 Å and 1 Fe at 1.89 Å (C–N–Fe 175 to 177°)", "H1, H2, H3, H4, H5 and H6": "1 C at 1.09 Å", "S": "1 O at 1.54 Å and 2 C at 1.78 and 1.79 Å"}, "shortest_distances_of_other_pairs_Å": {"Ag–Ag": 3.66}, "lowest_mixture_of_other_formulas": [{"formula": "NH4CH2O2N", "space_group": "Ibam", "share_of_atoms": 0.355, "formation_energy_eV_per_atom": -0.731, "structure_is_from": "the Materials Project"}, {"formula": "NH4FeS2", "space_group": "C2/m", "share_of_atoms": 0.258, "formation_energy_eV_per_atom": -0.474, "structure_is_from": "our own calculations"}, {"formula": "C", "share_of_atoms": 0.218}, {"formula": "NH3", "space_group": "P2_13", "share_of_atoms": 0.065, "formation_energy_eV_per_atom": -0.365, "structure_is_from": "the Materials Project"}, {"formula": "Ag", "share_of_atoms": 0.065}, {"formula": "C3H6N6", "space_group": "P2_1/c", "share_of_atoms": 0.04, "formation_energy_eV_per_atom": -0.23}], "energy_above_that_mixture_meV_per_atom": 355}, "structure": {"cell": {"a": 8.083, "b": 13.814, "c": 7.215, "beta": 117.41}, "sites": [["Ag", "4e", 0.4624, 0.228, 0.8435], ["Fe", "2a", 0, 0, 0], ["C", "4e", 0.0739, 0.6681, 0.0693], ["C", "4e", 0.2717, 0.1639, 0.2265], ["C", "4e", 0.3198, 0.5222, 0.1221], ["C", "4e", 0.3348, 0.6259, 0.5719], ["O", "4e", 0.0124, 0.5495, 0.7673], ["N", "4e", 0.1657, 0.102, 0.1438], ["N", "4e", 0.2078, 0.5762, 0.5364], ["H", "4e", 0.0266, 0.2194, 0.5386], ["H", "4e", 0.0092, 0.6148, 0.1265], ["H", "4e", 0.1835, 0.7073, 0.1987], ["H", "4e", 0.2346, 0.0168, 0.6786], ["H", "4e", 0.3758, 0.0259, 0.5452], ["H", "4e", 0.4331, 0.5608, 0.249], ["S", "4e", 0.1767, 0.6085, 0.9296]], "relaxed_in": "r²SCAN+rVV10", "before_relaxation": {"source": "a measured one from the Crystallography Open Database", "space_group": "P2_1/c", "cell": {"a": 8.413, "b": 14.492, "c": 7.468, "beta": 116.05}, "sites": [["Ag", "4e", 0.4543, 0.2235, 0.833], ["Fe", "2a", 0, 0, 0], ["C", "4e", 0.0778, 0.666, 0.0651], ["C", "4e", 0.272, 0.1717, 0.2252], ["C", "4e", 0.309, 0.5279, 0.1049], ["C", "4e", 0.3502, 0.6262, 0.5796], ["O", "4e", 0.0225, 0.5529, 0.7713], ["N", "4e", 0.1741, 0.1141, 0.1555], ["N", "4e", 0.2325, 0.5774, 0.5362], ["H", "4e", 0.008, 0.211, 0.5189], ["H", "4e", 0.0194, 0.6211, 0.1121], ["H", "4e", 0.1697, 0.6971, 0.1782], ["H", "4e", 0.2389, 0.0049, 0.6586], ["H", "4e", 0.3567, 0.0158, 0.5427], ["H", "4e", 0.4054, 0.5598, 0.2119], ["S", "4e", 0.1738, 0.609, 0.9253]]}}, "measured": ["Measured at 243 K: a = 8.413 Å, b = 14.492 Å, c = 7.468 Å and β = 116.05° (Kucheriv et al., Acta Crystallographica E, 2017; COD 2242068). The relaxed volume is 12.6% smaller. In the measured cell, the relaxed fractional coordinates put every atom but H within 0.21 Å of its measured place, and every H within 0.28 Å. A measured place of H is often rough, above all where it was found with X-rays, which hardly see H and put it too near the atom that it is bonded to. One Fe atom's nearest neighbours in the measured crystal include N at 2.18 Å, and in the relaxed one those two lie 1.89 Å apart."], "notes_on_the_results": {"notes": ["DFT reaches this structure both by itself and after a learned potential has taken the relaxation's first steps. No distortion of lower symmetry was looked for, except any that an order of spins or orbitals brings, so the crystal may be unstable against one.", "Its volume ends 13% smaller than in the measured structure from which it began. The calculation leaves out thermal and zero-point expansion.", "An atom of Fe has a shortest bond of 1.89 Å, against 2.10 in the starting structure. So it may have ended in a lower spin state than the real crystal's, and then the structure, moments and gap aren't the real one's.", "The strongest bonds, judged by their lengths, form layers, and the shortest contact between those is O–H at 2.25 Å. Between atoms other than H it is C–N at 3.28 Å.", "The formation energy is relative to fcc Ag, ferromagnetic bcc Fe, graphite, O₂ molecules, N₂ molecules, H₂ molecules and orthorhombic S₈.", "This is the lowest state found from 15 collinear starts. The list's distances and energies, per Fe, are from rougher runs with fewer k-points, on one structure close to the final one. With the two compared states relaxed and with the full k-points, this state lies 20 meV per Fe below parallel spins. The list leaves out further states, from +0.2 up.", "The band gap is indirect, from a point near k = (0.27, 0, −0.56) to the zone-boundary point k = (0.5, 0, 0). The least direct gap lies at the zone-boundary point k = (0.5, 0, 0). Here k is in the reciprocal axes of the conventional cell."]}, "run_times": {"relaxation_and_ground_state": ["The learned potential PET-OMat, first guess at the structure, which DFT may not use (62 atoms): 30 s on 4 vCPUs (AMD EPYC).", "r²SCAN+rVV10 single point, 27 runs: from 11 s (62 atoms, 18 k-points, light settings) to 1.8 min (124 atoms, 36 k-points, spin-polarised, light settings) on 16 vCPUs (AMD EPYC), summing to 17 min.", "r²SCAN+rVV10 relaxation, 20 runs: from 23 s (62 atoms, 12 k-points, spin-polarised, 2 steps) to 3.3 min (124 atoms, 16 k-points, spin-polarised, 14 steps) on 16 vCPUs (AMD EPYC), summing to 31 min.", "r²SCAN+rVV10 single point with band energies, 2 runs (62 atoms, 18 k-points): 27 s (bands at 36 k-points) and 34 s (bands at 82 k-points) on 16 vCPUs (AMD EPYC).", "Together these used 13 vCPU-hours."]}}